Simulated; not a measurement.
{"formula": "LiNiO2", "space_group": "C2/m", "property": "Raman spectrum", "method": {"name": "harmonic modes at Γ, from force constants by displacements in r²SCAN+U", "program": "The DFT code, with our own scripts for the modes and their symmetries", "known_error": "In our tests on 11 magnets with a gap, ten of them with a U, half of 62 measured Raman lines were met within 1.2%, and nine in ten within 3.8%."}, "notes": ["Only a few kinds of bond are examined in naming a mode's motion, so it may also stretch others.", "Scattering by magnons is left out.", "The remaining notes are on the crystal's structure and ground state.", "In our tests on oxides, the gap in r²SCAN with a U missed measured ones by 0.5 eV on average, and was about as often too wide as too narrow.", "r²SCAN+U can choose the wrong magnetic order, or give one to a crystal that really has none.", "With a U, an order of the d orbitals can distort a crystal far more than it really does."], "structure": {"cell": {"a": 5.126, "b": 2.774, "c": 5.091, "beta": 112.36}, "sites": [["Li", "2a", 0, 0, 0], ["Ni", "2d", 0, 0.5, 0.5], ["O", "4i", 0.2259, 0, 0.7264]], "relaxed_in": "r²SCAN+U (U = 2.4 eV on Ni)", "starting_structure": "a calculated one from the Materials Project"}, "values": {"lines_allowed_by_symmetry": 3, "strongest_line_cm-1": null, "strongest_line_percent_of_area": null, "strongest_line_efficiency_1e-9_per_cm_per_sr": null, "total_efficiency_1e-9_per_cm_per_sr": null, "lines": [{"frequency_cm-1": 332, "symmetry": "Ag", "kinetic_energy_and_motion": "O 100%; stretches Ni–O"}, {"frequency_cm-1": 401, "symmetry": "Bg", "kinetic_energy_and_motion": "O 100%; stretches Ni–O"}, {"frequency_cm-1": 581, "symmetry": "Ag", "kinetic_energy_and_motion": "O 100%"}], "optical_modes_by_where_symmetry_allows_them": {"Raman": "2Ag + Bg", "infrared": "2Au + 4Bu"}}, "ground_state": {"method": "r²SCAN+U", "program": "dft", "energy_above_hull_meV_per_atom": 6, "magnetic_order": "antiferromagnetic"}, "notes_on_the_results": {"notes": ["The lines' areas aren't calculated. The DFT code gives a magnet's only in a GGA, and in PBEsol without a U this one has no gap, or almost none.", "A separate calculation of its harmonic spectrum, by frozen waves, found no imaginary mode at its own wavevectors.", "The remaining notes are on the crystal's structure and ground state.", "The crystal's relaxation began in space group R-3m with 4 atoms in the primitive cell, and didn't keep that symmetry."]}, "run_times": {"this_property": ["r²SCAN+U finite-difference Γ-point phonons with their ground state (8 atoms, 324 k-points, spin-polarised): 1.8 min on 16 vCPUs (Intel Xeon).", "PBEsol single point (8 atoms, 120 k-points, spin-polarised): 9 s on 4 vCPUs (Intel Xeon).", "Together these used 30 vCPU-minutes."]}}